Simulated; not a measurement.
{"formula": "C8H8Ag2N6O11Zn", "space_group": "P-1", "property": "band gap under pressure", "method": {"name": "r²SCAN+rVV10, from cells of slightly less and more volume with the shape and atoms relaxed, at 0 K", "program": "dft", "known_error": "In our tests of r²SCAN on nine mostly stiff crystals without moments, the gap's dE/d ln V was on average 1.0 eV from the measured one and its dE/dP 7 meV per GPa, though a soft crystal's error per GPa can be many times that."}, "notes": ["Its molecules, chains or layers are only weakly bound to one another, so the modulus, and any slope per GPa, is rough.", "The remaining notes are on the crystal's structure and ground state.", "r²SCAN+rVV10 puts Cu's and Ag's filled d levels too high, so such a compound's gap is typically 0.6 to 1.1 eV too narrow, and can close."], "structure": {"cell": {"a": 6.107, "b": 8.546, "c": 14.314, "alpha": 75.07, "beta": 89.92, "gamma": 89.53}, "sites": [["Ag", "2i", 0.1252, 0.07, 0.3923], ["Ag", "2i", 0.2087, 0.4872, 0.7592], ["Zn", "2i", 0.0411, 0.9422, 0.145], ["C", "2i", 0.1711, 0.2802, 0.0652], ["C", "2i", 0.1922, 0.2582, 0.1695], ["C", "2i", 0.2114, 0.4064, 0.984], ["C", "2i", 0.2888, 0.5731, 0.9766], ["C", "2i", 0.3728, 0.4794, 0.3901], ["C", "2i", 0.3835, 0.1566, 0.5868], ["C", "2i", 0.4625, 0.7859, 0.4949], ["C", "2i", 0.4702, 0.6549, 0.5767], ["O", "2i", 0.0436, 0.7653, 0.2686], ["O", "2i", 0.1516, 0.1226, 0.2234], ["O", "2i", 0.1902, 0.4755, 0.4382], ["O", "2i", 0.2009, 0.2326, 0.5808], ["O", "2i", 0.2485, 0.3789, 0.2027], ["O", "2i", 0.2803, 0.9855, 0.8273], ["O", "2i", 0.3136, 0.6666, 0.8951], ["O", "2i", 0.3246, 0.606, 0.0572], ["O", "2i", 0.3578, 0.8809, 0.1138], ["O", "2i", 0.4144, 0.5934, 0.32], ["O", "2i", 0.4402, 0.0391, 0.6536], ["N", "2i", 0.0924, 0.1566, 0.034], ["N", "2i", 0.0877, 0.2013, 0.9391], ["N", "2i", 0.1595, 0.3519, 0.9069], ["N", "2i", 0.1662, 0.7857, 0.5783], ["N", "2i", 0.2714, 0.8624, 0.4984], ["N", "2i", 0.283, 0.66, 0.6262], ["H", "2i", 0.0418, 0.229, 0.6733], ["H", "2i", 0.1858, 0.7112, 0.2893], ["H", "2i", 0.1839, 0.3747, 0.497], ["H", "2i", 0.3007, 0.868, 0.8571], ["H", "2i", 0.3255, 0.0035, 0.7578], ["H", "2i", 0.378, 0.7851, 0.0892], ["H", "2i", 0.4975, 0.9187, 0.1333], ["H", "2i", 0.2833, 0.4791, 0.1443]], "relaxed_in": "r²SCAN+rVV10", "starting_structure": "a measured one from the Crystallography Open Database"}, "values": {"gap_slope_with_pressure_meV_per_GPa": -40.7, "gap_slope_with_log_volume_eV": 1.23, "least_direct_gap_slope_with_log_volume_eV": 1.18, "hydrostatic_bulk_modulus_GPa": 30.4}, "ground_state": {"method": "r²SCAN+rVV10", "program": "dft", "energy_above_hull_meV_per_atom": 183, "band_gap_eV": 2.55, "magnetic_order": "none"}, "notes_on_the_results": {"notes": ["With 2% less and more volume (steps of 0.02 in ln V), and the shape and atoms relaxed, the pressure changes by +0.64 and −0.57 GPa, which is a bulk modulus of 30.4 GPa. Each 1% of volume changes a by 0.54%, b by 0.12% and c by 0.52%, and the angles too.", "The r²SCAN+rVV10 gap changes by −21 meV when squeezed and by +28 meV when stretched, so dE/d ln V is 1.23 eV and dE/dP is −40.7 meV per GPa.", "The least direct gap changes by −20 meV when squeezed and by +27 meV when stretched, so its dE/d ln V is 1.18 eV and its dE/dP is −38.9 meV per GPa."]}, "run_times": {"this_property": ["r²SCAN+rVV10 relaxation in a fixed cell, 11 runs (72 atoms, 64 k-points): from 51 s (1 step) to 4.9 min (9 steps) on 16 vCPUs (Intel Xeon), summing to 33 min.", "r²SCAN+rVV10 single point with band energies, 3 runs (72 atoms, 18 k-points, bands at 41 k-points): 29 to 51 s each on 16 vCPUs (Intel Xeon), summing to 2.2 min.", "Together these used 9.4 vCPU-hours."]}}